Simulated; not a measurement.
{"material": "amorphous Ti₀.₈Ga₀.₂O₁.₉ on 4H-SiC", "family": "amorphous insulators on GaN and silicon carbide", "design": {"channel": "4H-SiC", "host": "Ti", "guest": "Ga", "share": 0.2, "nitrogen": 0}, "what": "one periodic stack of amorphous Ti₀.₈Ga₀.₂O₁.₉ and 4H-SiC(0001), with two interfaces", "formula": "Ga6Ti24C120H24O69Si120", "method": "Quenched from the melt with the learned potential PET-MAD, and partly relaxed in r²SCAN with the channel's inner planes held. The barriers use this stack's line-up, HSE06 edges for the channel, and dielectric-dependent PBE0 edges for the vibrating glass. The channel is two mirrored halves, whose backs are capped with hydrogen and face each other across a gap.", "check_against_measurements": {"summary": "Barriers for holes were compared with 18 photoemission values from three groups, mostly of simple oxides on GaN. A change of insulator within one group's values was 0.63 eV off, against 1.03 eV for predicting no change, but among the metal oxides alone it was hardly better than predicting no change. Barriers for electrons failed the same check (1.6 eV off, no better than no change), and oxynitrides, the interface's own dipole and the other properties are unchecked.", "properties": {"barrier for holes": {"bar": "missed, with an error in a change of 0.63 eV, where 0.5 was allowed and predicting no change gives 1.03", "least_change_taken_as_resolved": "0.65 eV"}}, "failed": {"barrier for electrons": "an error in a change of 1.63 eV, against a bar of 0.50 and 1.60 for predicting no change"}}, "known_limit": "Against 12 measured cases on GaN and SiC, ten of this method's conduction edges were within about 0.8 eV, as often high as low. MgO's was about 3 eV too low, and that of an oxide of Al and Ti 1.5 eV too high. So a change in the barrier for electrons between insulators was no better than predicting none.", "caveats": ["By our own rule, a cell is partly crystallised if its cations' strongest Bragg peak is over half a perfect crystal's. Glassy ones have 0.15 to 0.4 of it, and some lie between.", "The hybrid's gaps of these glasses can miss those of real films by about 2 eV either way. Silica's is 9.9 eV against a measured 8.9 (Afanas'ev and Stesmans, 2000), and MgO's barriers on GaN are 2.3 eV for holes and 0.1 for electrons, against a measured 1.2 and 2.8 (Supardan and colleagues, 2019)."], "quench_ps": 13.8, "partly_crystallised": false, "strongest_bragg_peak_of_the_cations": 0.27, "barriers_ev": {"electrons": -0.463, "holes": 2.16}, "r2scan_gap_at_one_k_point_ev": 1.546, "largest_force_left_ev_angstrom": 0.093, "structure_from_learned_potential": {"lattice_angstrom": [[9.228, 5.328, 0.0], [-9.228, 5.328, 0.0], [0.0, 0.0, 42.731]], "sites_fractional": [["Si", 0.9918, 0.4983, 0.642], ["Si", 0.1624, 0.831, 0.6398], ["Si", 0.9976, 0.9982, 0.6414], ["Si", 0.1583, 0.3287, 0.6422], ["Si", 0.3299, 0.6655, 0.6408], ["Si", 0.3287, 0.1656, 0.6403], ["Si", 0.4953, 0.4988, 0.6419], ["Si", 0.6632, 0.8321, 0.6411], ["Si", 0.5003, 0.0026, 0.6419], ["Si", 0.6638, 0.3314, 0.6412], ["Si", 0.83, 0.6663, 0.6398], ["Si", 0.8313, 0.1645, 0.6425], ["C", 0.1625, 0.6637, 0.627], ["C", 0.3317, 0.9991, 0.627], ["C", 0.1624, 0.1652, 0.6264], ["C", 0.3275, 0.4962, 0.6272], ["C", 0.4973, 0.8342, 0.6268], ["C", 0.4971, 0.3327, 0.6272], ["C", 0.6624, 0.6651, 0.6265], ["C", 0.831, 0.9986, 0.6272], ["C", 0.6665, 0.1664, 0.6268], ["C", 0.828, 0.4989, 0.6259], ["C", 0.997, 0.8332, 0.6258], ["C", 0.9951, 0.3326, 0.6273], ["Si", 0.1658, 0.6657, 0.5826], ["Si", 0.3333, 0.9999, 0.5825], ["Si", 0.1657, 0.1665, 0.5824], ["Si", 0.332, 0.4989, 0.5828], ["Si", 0.4997, 0.8338, 0.5826], ["Si", 0.4997, 0.3337, 0.5826], ["Si", 0.6657, 0.6663, 0.5824], ["Si", 0.8329, 0.9998, 0.5827], ["Si", 0.6671, 0.1667, 0.5826], ["Si", 0.8323, 0.4995, 0.5822], ["Si", 0.9994, 0.8336, 0.582], ["Si", 0.999, 0.3332, 0.5829], ["C", 0.1667, 0.5, 0.5678], ["C", 0.3333, 0.8333, 0.5678], ["C", 0.1667, 1.0, 0.5678], ["C", 0.3333, 0.3333, 0.5678], ["C", 0.5, 0.6667, 0.5678], ["C", 0.5, 0.1667, 0.5678], ["C", 0.6667, 0.5, 0.5678], ["C", 0.8333, 0.8333, 0.5678], ["C", 0.6667, 1.0, 0.5678], ["C", 0.8333, 0.3333, 0.5678], ["C", 0.0, 0.6667, 0.5678], ["C", 0.0, 0.1667, 0.5678], ["Si", 0.1667, 0.5, 0.5235], ["Si", 0.3333, 0.8333, 0.5235], ["Si", 0.1667, 1.0, 0.5235], ["Si", 0.3333, 0.3333, 0.5235], ["Si", 0.5, 0.6667, 0.5235], ["Si", 0.5, 0.1667, 0.5235], ["Si", 0.6667, 0.5, 0.5235], ["Si", 0.8333, 0.8333, 0.5235], ["Si", 0.6667, 1.0, 0.5235], ["Si", 0.8333, 0.3333, 0.5235], ["Si", 0.0, 0.6667, 0.5235], ["Si", 0.0, 0.1667, 0.5235], ["C", 0.1667, 0.6667, 0.5087], ["C", 0.3333, 0.0, 0.5087], ["C", 0.1667, 0.1667, 0.5087], ["C", 0.3333, 0.5, 0.5087], ["C", 0.5, 0.8333, 0.5087], ["C", 0.5, 0.3333, 0.5087], ["C", 0.6667, 0.6667, 0.5087], ["C", 0.8333, 0.0, 0.5087], ["C", 0.6667, 0.1667, 0.5087], ["C", 0.8333, 0.5, 0.5087], ["C", 0.0, 0.8333, 0.5087], ["C", 0.0, 0.3333, 0.5087], ["Si", 0.1667, 0.6667, 0.4645], ["Si", 0.3333, 0.0, 0.4645], ["Si", 0.1667, 0.1667, 0.4645], ["Si", 0.3333, 0.5, 0.4645], ["Si", 0.5, 0.8333, 0.4645], ["Si", 0.5, 0.3333, 0.4645], ["Si", 0.6667, 0.6667, 0.4645], ["Si", 0.8333, 0.0, 0.4645], ["Si", 0.6667, 0.1667, 0.4645], ["Si", 0.8333, 0.5, 0.4645], ["Si", 0.0, 0.8333, 0.4645], ["Si", 0.0, 0.3333, 0.4645], ["C", 1.0, 0.5, 0.4499], ["C", 0.1667, 0.8333, 0.4499], ["C", 0.0, 0.0, 0.4499], ["C", 0.1667, 0.3333, 0.4499], ["C", 0.3333, 0.6667, 0.4499], ["C", 0.3333, 0.1667, 0.4499], ["C", 0.5, 0.5, 0.4499], ["C", 0.6667, 0.8333, 0.4499], ["C", 0.5, 1.0, 0.4499], ["C", 0.6667, 0.3333, 0.4499], ["C", 0.8333, 0.6667, 0.4499], ["C", 0.8333, 0.1667, 0.4499], ["Si", 1.0, 0.5, 0.4056], ["Si", 0.1667, 0.8333, 0.4056], ["Si", 0.0, 0.0, 0.4056], ["Si", 0.1667, 0.3333, 0.4056], ["Si", 0.3333, 0.6667, 0.4056], ["Si", 0.3333, 0.1667, 0.4056], ["Si", 0.5, 0.5, 0.4056], ["Si", 0.6667, 0.8333, 0.4056], ["Si", 0.5, 1.0, 0.4056], ["Si", 0.6667, 0.3333, 0.4056], ["Si", 0.8333, 0.6667, 0.4056], ["Si", 0.8333, 0.1667, 0.4056], ["C", 0.1667, 0.6667, 0.3909], ["C", 0.3333, 0.0, 0.3909], ["C", 0.1667, 0.1667, 0.3909], ["C", 0.3333, 0.5, 0.3909], ["C", 0.5, 0.8333, 0.3909], ["C", 0.5, 0.3333, 0.3909], ["C", 0.6667, 0.6667, 0.3909], ["C", 0.8333, 0.0, 0.3909], ["C", 0.6667, 0.1667, 0.3909], ["C", 0.8333, 0.5, 0.3909], ["C", 0.0, 0.8333, 0.3909], ["C", 0.0, 0.3333, 0.3909], ["H", 0.1667, 0.6667, 0.3658], ["H", 0.3333, 0.0, 0.3658], ["H", 0.1667, 0.1667, 0.3658], ["H", 0.3333, 0.5, 0.3658], ["H", 0.5, 0.8333, 0.3658], ["H", 0.5, 0.3333, 0.3658], ["H", 0.6667, 0.6667, 0.3658], ["H", 0.8333, 0.0, 0.3658], ["H", 0.6667, 0.1667, 0.3658], ["H", 0.8333, 0.5, 0.3658], ["H", 0.0, 0.8333, 0.3658], ["H", 0.0, 0.3333, 0.3658], ["Si", 0.0034, 0.5075, 0.9985], ["Si", 0.1733, 0.8374, 0.9992], ["Si", 0.0005, 0.0012, 0.0006], ["Si", 0.1671, 0.333, 0.0002], ["Si", 0.3369, 0.6685, 0.9997], ["Si", 0.3361, 0.1711, 0.9996], ["Si", 0.5008, 0.5022, 0.9999], ["Si", 0.6697, 0.8365, 0.0009], ["Si", 0.5035, 0.0032, 0.0008], ["Si", 0.6675, 0.3375, 0.999], ["Si", 0.8385, 0.6705, 0.999], ["Si", 0.8338, 0.1671, 0.0003], ["C", 0.1708, 0.67, 0.0144], ["C", 0.3367, 0.0037, 0.0144], ["C", 0.1674, 0.1669, 0.015], ["C", 0.3341, 0.5009, 0.0145], ["C", 0.5026, 0.8355, 0.0152], ["C", 0.5017, 0.3371, 0.0151], ["C", 0.6698, 0.6689, 0.014], ["C", 0.8348, 0.0016, 0.0158], ["C", 0.6689, 0.1706, 0.0146], ["C", 0.8354, 0.5033, 0.014], ["C", 0.0044, 0.8356, 0.0142], ["C", 0.0008, 0.3372, 0.0136], ["Si", 0.1673, 0.6671, 0.0585], ["Si", 0.3337, 0.0006, 0.0587], ["Si", 0.1668, 0.1666, 0.0589], ["Si", 0.3333, 0.4999, 0.0587], ["Si", 0.5003, 0.8336, 0.0591], ["Si", 0.5002, 0.334, 0.0588], ["Si", 0.6674, 0.6667, 0.0586], ["Si", 0.8335, 0.0002, 0.0593], ["Si", 0.667, 0.1675, 0.0587], ["Si", 0.8336, 0.5006, 0.0583], ["Si", 0.0009, 0.8336, 0.0586], ["Si", 0.0, 0.3343, 0.0583], ["C", 0.1667, 0.5, 0.0735], ["C", 0.3333, 0.8333, 0.0735], ["C", 0.1667, 1.0, 0.0735], ["C", 0.3333, 0.3333, 0.0735], ["C", 0.5, 0.6667, 0.0735], ["C", 0.5, 0.1667, 0.0735], ["C", 0.6667, 0.5, 0.0735], ["C", 0.8333, 0.8333, 0.0735], ["C", 0.6667, 1.0, 0.0735], ["C", 0.8333, 0.3333, 0.0735], ["C", 0.0, 0.6667, 0.0735], ["C", 0.0, 0.1667, 0.0735], ["Si", 0.1667, 0.5, 0.1178], ["Si", 0.3333, 0.8333, 0.1178], ["Si", 0.1667, 1.0, 0.1178], ["Si", 0.3333, 0.3333, 0.1178], ["Si", 0.5, 0.6667, 0.1178], ["Si", 0.5, 0.1667, 0.1178], ["Si", 0.6667, 0.5, 0.1178], ["Si", 0.8333, 0.8333, 0.1178], ["Si", 0.6667, 1.0, 0.1178], ["Si", 0.8333, 0.3333, 0.1178], ["Si", 0.0, 0.6667, 0.1178], ["Si", 0.0, 0.1667, 0.1178], ["C", 0.1667, 0.6667, 0.1326], ["C", 0.3333, 0.0, 0.1326], ["C", 0.1667, 0.1667, 0.1326], ["C", 0.3333, 0.5, 0.1326], ["C", 0.5, 0.8333, 0.1326], ["C", 0.5, 0.3333, 0.1326], ["C", 0.6667, 0.6667, 0.1326], ["C", 0.8333, 0.0, 0.1326], ["C", 0.6667, 0.1667, 0.1326], ["C", 0.8333, 0.5, 0.1326], ["C", 0.0, 0.8333, 0.1326], ["C", 0.0, 0.3333, 0.1326], ["Si", 0.1667, 0.6667, 0.1768], ["Si", 0.3333, 0.0, 0.1768], ["Si", 0.1667, 0.1667, 0.1768], ["Si", 0.3333, 0.5, 0.1768], ["Si", 0.5, 0.8333, 0.1768], ["Si", 0.5, 0.3333, 0.1768], ["Si", 0.6667, 0.6667, 0.1768], ["Si", 0.8333, 0.0, 0.1768], ["Si", 0.6667, 0.1667, 0.1768], ["Si", 0.8333, 0.5, 0.1768], ["Si", 0.0, 0.8333, 0.1768], ["Si", 0.0, 0.3333, 0.1768], ["C", 1.0, 0.5, 0.1914], ["C", 0.1667, 0.8333, 0.1914], ["C", 0.0, 0.0, 0.1914], ["C", 0.1667, 0.3333, 0.1914], ["C", 0.3333, 0.6667, 0.1914], ["C", 0.3333, 0.1667, 0.1914], ["C", 0.5, 0.5, 0.1914], ["C", 0.6667, 0.8333, 0.1914], ["C", 0.5, 1.0, 0.1914], ["C", 0.6667, 0.3333, 0.1914], ["C", 0.8333, 0.6667, 0.1914], ["C", 0.8333, 0.1667, 0.1914], ["Si", 1.0, 0.5, 0.2357], ["Si", 0.1667, 0.8333, 0.2357], ["Si", 0.0, 0.0, 0.2357], ["Si", 0.1667, 0.3333, 0.2357], ["Si", 0.3333, 0.6667, 0.2357], ["Si", 0.3333, 0.1667, 0.2357], ["Si", 0.5, 0.5, 0.2357], ["Si", 0.6667, 0.8333, 0.2357], ["Si", 0.5, 1.0, 0.2357], ["Si", 0.6667, 0.3333, 0.2357], ["Si", 0.8333, 0.6667, 0.2357], ["Si", 0.8333, 0.1667, 0.2357], ["C", 0.1667, 0.6667, 0.2505], ["C", 0.3333, 0.0, 0.2505], ["C", 0.1667, 0.1667, 0.2505], ["C", 0.3333, 0.5, 0.2505], ["C", 0.5, 0.8333, 0.2505], ["C", 0.5, 0.3333, 0.2505], ["C", 0.6667, 0.6667, 0.2505], ["C", 0.8333, 0.0, 0.2505], ["C", 0.6667, 0.1667, 0.2505], ["C", 0.8333, 0.5, 0.2505], ["C", 0.0, 0.8333, 0.2505], ["C", 0.0, 0.3333, 0.2505], ["H", 0.1667, 0.6667, 0.2755], ["H", 0.3333, 0.0, 0.2755], ["H", 0.1667, 0.1667, 0.2755], ["H", 0.3333, 0.5, 0.2755], ["H", 0.5, 0.8333, 0.2755], ["H", 0.5, 0.3333, 0.2755], ["H", 0.6667, 0.6667, 0.2755], ["H", 0.8333, 0.0, 0.2755], ["H", 0.6667, 0.1667, 0.2755], ["H", 0.8333, 0.5, 0.2755], ["H", 0.0, 0.8333, 0.2755], ["H", 0.0, 0.3333, 0.2755], ["Ti", 0.8611, 0.1625, 0.8857], ["O", 0.1853, 0.8385, 0.9608], ["Ti", 0.6669, 0.0093, 0.9356], ["O", 0.1442, 0.7766, 0.8177], ["O", 0.9666, 0.498, 0.6795], ["O", 0.4653, 0.4548, 0.7879], ["Ti", 0.9631, 0.4881, 0.8608], ["O", 0.6919, 0.3431, 0.7867], ["O", 0.8369, 0.9998, 0.9134], ["O", 0.4622, 0.0029, 0.793], ["O", 0.271, 0.7887, 0.7658], ["O", 0.343, 0.6688, 0.6791], ["O", 0.2184, 0.0256, 0.8583], ["O", 0.9274, 0.8398, 0.8452], ["O", 0.691, 0.1283, 0.9041], ["Ti", 0.8282, 0.5051, 0.706], ["O", 0.1354, 0.1318, 0.9063], ["O", 0.9621, 0.0962, 0.8562], ["O", 0.7846, 0.3364, 0.7292], ["O", 0.3212, 0.1666, 0.6785], ["Ti", 0.6419, 0.4757, 0.772], ["O", 0.48, 0.1776, 0.7322], ["O", 0.6276, 0.0187, 0.7416], ["O", 0.9862, 0.999, 0.9622], ["O", 0.5442, 0.1713, 0.8475], ["Ti", 0.9715, 0.2018, 0.8218], ["O", 0.1637, 0.9648, 0.7299], ["Ga", 0.5003, 0.3357, 0.9428], ["O", 0.9778, 0.8301, 0.908], ["O", 0.6723, 0.837, 0.9621], ["Ga", 0.4593, 0.4686, 0.8753], ["O", 0.2604, 0.118, 0.7873], ["O", 0.6487, 0.8191, 0.6795], ["O", 0.1414, 0.5556, 0.8441], ["O", 0.8559, 0.6891, 0.9602], ["O", 0.1469, 0.8258, 0.678], ["Ti", 0.4088, 0.1598, 0.8735], ["O", 0.5162, 0.0269, 0.6802], ["Ti", 0.7839, 0.0171, 0.7631], ["O", 0.7365, 0.6512, 0.7941], ["O", 0.8366, 0.1545, 0.6813], ["O", 0.3742, 0.5316, 0.9032], ["O", 0.1906, 0.7306, 0.9093], ["O", 0.3841, 0.6756, 0.7996], ["O", 0.1296, 0.3025, 0.6802], ["O", 0.8846, 0.2868, 0.8504], ["O", 0.9605, 0.6664, 0.7278], ["O", 0.6586, 0.3431, 0.9613], ["Ti", 0.4602, 0.8362, 0.7674], ["O", 0.172, 0.2027, 0.7348], ["O", 0.0325, 0.4886, 0.7823], ["Ti", 0.5544, 0.6582, 0.8062], ["O", 0.1535, 0.3154, 0.8112], ["O", 0.6718, 0.5114, 0.7325], ["Ti", 0.3011, 0.1491, 0.7196], ["O", 0.491, 0.5119, 0.6803], ["Ti", 0.0527, 0.9819, 0.8764], ["Ti", 0.4818, 0.6593, 0.9315], ["O", 0.3518, 0.6716, 0.9617], ["Ga", 0.3126, 0.292, 0.8088], ["O", 0.9449, 0.0554, 0.7927], ["Ga", 0.8698, 0.3366, 0.7665], ["Ti", 0.3415, 0.8759, 0.9292], ["Ga", 0.6145, 0.1684, 0.8089], ["O", 0.8398, 0.6717, 0.6784], ["Ti", 0.0132, 0.823, 0.7036], ["O", 0.8828, 0.5557, 0.8344], ["O", 0.4778, 0.7115, 0.7394], ["Ti", 0.1812, 0.6279, 0.804], ["O", 0.8248, 0.1463, 0.9623], ["O", 0.9968, 0.2887, 0.9092], ["O", 0.4961, 0.3396, 0.8999], ["O", 0.6469, 0.8616, 0.7884], ["O", 0.9975, 0.9943, 0.6804], ["O", 0.6624, 0.6905, 0.9136], ["Ti", 0.0182, 0.6627, 0.93], ["O", 0.667, 0.3287, 0.6797], ["Ti", 0.6174, 0.159, 0.7115], ["Ti", 0.9921, 0.1645, 0.7068], ["O", 0.0294, 0.8603, 0.7805], ["Ti", 0.063, 0.0285, 0.7645], ["Ti", 0.0401, 0.1701, 0.9357], ["Ti", 0.4939, 0.6709, 0.6992], ["O", 0.7914, 0.1716, 0.7953], ["O", 0.3842, 0.0325, 0.9062], ["O", 0.5465, 0.6172, 0.8453], ["O", 0.4982, 0.5025, 0.961], ["O", 0.1576, 0.3142, 0.9623], ["O", 0.3442, 0.1832, 0.9619], ["Ga", 0.2576, 0.9349, 0.791], ["O", 0.8969, 0.9663, 0.7365], ["O", 0.5104, 0.9985, 0.9621], ["O", 0.3768, 0.3084, 0.8488], ["Ti", 0.826, 0.8169, 0.9322], ["O", 0.5011, 0.8419, 0.9166], ["Ti", 0.9325, 0.7332, 0.816], ["O", 0.0076, 0.5348, 0.9608], ["O", 0.9216, 0.5326, 0.8993], ["O", 0.9264, 0.2125, 0.7427]]}, "structure_after_r2scan": {"lattice_angstrom": [[9.228, 5.328, 0.0], [-9.228, 5.328, 0.0], [0.0, 0.0, 42.731]], "sites_fractional": [["Si", 0.9931, 0.4974, 0.6419], ["Si", 0.1629, 0.8302, 0.64], ["Si", 0.9979, 0.9976, 0.6413], ["Si", 0.1597, 0.3284, 0.642], ["Si", 0.3304, 0.6651, 0.6407], ["Si", 0.3295, 0.1649, 0.6404], ["Si", 0.496, 0.4984, 0.6418], ["Si", 0.6632, 0.8309, 0.641], ["Si", 0.5008, 0.0017, 0.6419], ["Si", 0.6646, 0.3307, 0.6414], ["Si", 0.8304, 0.6652, 0.6401], ["Si", 0.8322, 0.1636, 0.6424], ["C", 0.1631, 0.6633, 0.627], ["C", 0.332, 0.9984, 0.6271], ["C", 0.1633, 0.1647, 0.6265], ["C", 0.3282, 0.4959, 0.6272], ["C", 0.4976, 0.8336, 0.6267], ["C", 0.4979, 0.3321, 0.6274], ["C", 0.6634, 0.6646, 0.6266], ["C", 0.8311, 0.9975, 0.6272], ["C", 0.6671, 0.1659, 0.6269], ["C", 0.8288, 0.4982, 0.6261], ["C", 0.9974, 0.8323, 0.626], ["C", 0.9962, 0.3319, 0.6273], ["Si", 0.1659, 0.6656, 0.5825], ["Si", 0.3333, 0.9996, 0.5825], ["Si", 0.1659, 0.1664, 0.5824], ["Si", 0.332, 0.4987, 0.5828], ["Si", 0.4997, 0.8338, 0.5825], ["Si", 0.4999, 0.3336, 0.5827], ["Si", 0.666, 0.6661, 0.5824], ["Si", 0.8329, 0.9995, 0.5827], ["Si", 0.6673, 0.1666, 0.5826], ["Si", 0.8323, 0.4994, 0.5823], ["Si", 0.9994, 0.8334, 0.5821], ["Si", 0.9992, 0.3331, 0.5828], ["C", 0.1667, 0.5, 0.5678], ["C", 0.3333, 0.8333, 0.5678], ["C", 0.1667, 1.0, 0.5678], ["C", 0.3333, 0.3333, 0.5678], ["C", 0.5, 0.6667, 0.5678], ["C", 0.5, 0.1667, 0.5678], ["C", 0.6667, 0.5, 0.5678], ["C", 0.8333, 0.8333, 0.5678], ["C", 0.6667, 1.0, 0.5678], ["C", 0.8333, 0.3333, 0.5678], ["C", 0.0, 0.6667, 0.5678], ["C", 0.0, 0.1667, 0.5678], ["Si", 0.1667, 0.5, 0.5235], ["Si", 0.3333, 0.8333, 0.5235], ["Si", 0.1667, 1.0, 0.5235], ["Si", 0.3333, 0.3333, 0.5235], ["Si", 0.5, 0.6667, 0.5235], ["Si", 0.5, 0.1667, 0.5235], ["Si", 0.6667, 0.5, 0.5235], ["Si", 0.8333, 0.8333, 0.5235], ["Si", 0.6667, 1.0, 0.5235], ["Si", 0.8333, 0.3333, 0.5235], ["Si", 0.0, 0.6667, 0.5235], ["Si", 0.0, 0.1667, 0.5235], ["C", 0.1667, 0.6667, 0.5087], ["C", 0.3333, 0.0, 0.5087], ["C", 0.1667, 0.1667, 0.5087], ["C", 0.3333, 0.5, 0.5087], ["C", 0.5, 0.8333, 0.5087], ["C", 0.5, 0.3333, 0.5087], ["C", 0.6667, 0.6667, 0.5087], ["C", 0.8333, 0.0, 0.5087], ["C", 0.6667, 0.1667, 0.5087], ["C", 0.8333, 0.5, 0.5087], ["C", 0.0, 0.8333, 0.5087], ["C", 0.0, 0.3333, 0.5087], ["Si", 0.1667, 0.6667, 0.4645], ["Si", 0.3333, 0.0, 0.4645], ["Si", 0.1667, 0.1667, 0.4645], ["Si", 0.3333, 0.5, 0.4645], ["Si", 0.5, 0.8333, 0.4645], ["Si", 0.5, 0.3333, 0.4645], ["Si", 0.6667, 0.6667, 0.4645], ["Si", 0.8333, 0.0, 0.4645], ["Si", 0.6667, 0.1667, 0.4645], ["Si", 0.8333, 0.5, 0.4645], ["Si", 0.0, 0.8333, 0.4645], ["Si", 0.0, 0.3333, 0.4645], ["C", 1.0, 0.5, 0.4499], ["C", 0.1667, 0.8333, 0.4499], ["C", 0.0, 0.0, 0.4499], ["C", 0.1667, 0.3333, 0.4499], ["C", 0.3333, 0.6667, 0.4499], ["C", 0.3333, 0.1667, 0.4499], ["C", 0.5, 0.5, 0.4499], ["C", 0.6667, 0.8333, 0.4499], ["C", 0.5, 1.0, 0.4499], ["C", 0.6667, 0.3333, 0.4499], ["C", 0.8333, 0.6667, 0.4499], ["C", 0.8333, 0.1667, 0.4499], ["Si", 1.0, 0.5, 0.4056], ["Si", 0.1667, 0.8333, 0.4056], ["Si", 0.0, 0.0, 0.4056], ["Si", 0.1667, 0.3333, 0.4056], ["Si", 0.3333, 0.6667, 0.4056], ["Si", 0.3333, 0.1667, 0.4056], ["Si", 0.5, 0.5, 0.4056], ["Si", 0.6667, 0.8333, 0.4056], ["Si", 0.5, 1.0, 0.4056], ["Si", 0.6667, 0.3333, 0.4056], ["Si", 0.8333, 0.6667, 0.4056], ["Si", 0.8333, 0.1667, 0.4056], ["C", 0.1667, 0.6667, 0.3909], ["C", 0.3333, 0.0, 0.3909], ["C", 0.1667, 0.1667, 0.3909], ["C", 0.3333, 0.5, 0.3909], ["C", 0.5, 0.8333, 0.3909], ["C", 0.5, 0.3333, 0.3909], ["C", 0.6667, 0.6667, 0.3909], ["C", 0.8333, 0.0, 0.3909], ["C", 0.6667, 0.1667, 0.3909], ["C", 0.8333, 0.5, 0.3909], ["C", 0.0, 0.8333, 0.3909], ["C", 0.0, 0.3333, 0.3909], ["H", 0.1667, 0.6667, 0.3658], ["H", 0.3333, 0.0, 0.3658], ["H", 0.1667, 0.1667, 0.3658], ["H", 0.3333, 0.5, 0.3658], ["H", 0.5, 0.8333, 0.3658], ["H", 0.5, 0.3333, 0.3658], ["H", 0.6667, 0.6667, 0.3658], ["H", 0.8333, 0.0, 0.3658], ["H", 0.6667, 0.1667, 0.3658], ["H", 0.8333, 0.5, 0.3658], ["H", 0.0, 0.8333, 0.3658], ["H", 0.0, 0.3333, 0.3658], ["Si", 0.0033, 0.5058, 0.9989], ["Si", 0.1734, 0.8359, 0.9993], ["Si", 0.0007, 0.9998, 0.0009], ["Si", 0.1673, 0.3317, 0.0004], ["Si", 0.3372, 0.6675, 0.9997], ["Si", 0.3363, 0.1697, 0.9996], ["Si", 0.5011, 0.5009, 0.0001], ["Si", 0.6699, 0.8352, 0.0012], ["Si", 0.5041, 0.002, 0.001], ["Si", 0.668, 0.3362, 0.9993], ["Si", 0.8387, 0.6689, 0.9994], ["Si", 0.8343, 0.1658, 0.0005], ["C", 0.171, 0.6687, 0.0143], ["C", 0.337, 0.0025, 0.0142], ["C", 0.1678, 0.1659, 0.0149], ["C", 0.3342, 0.4999, 0.0143], ["C", 0.5027, 0.8343, 0.0151], ["C", 0.502, 0.3359, 0.015], ["C", 0.67, 0.6676, 0.014], ["C", 0.8352, 0.0006, 0.0158], ["C", 0.6695, 0.1695, 0.0144], ["C", 0.8357, 0.5019, 0.014], ["C", 0.0047, 0.8345, 0.0141], ["C", 0.0011, 0.336, 0.0135], ["Si", 0.1674, 0.6669, 0.0585], ["Si", 0.3337, 0.0003, 0.0586], ["Si", 0.1669, 0.1663, 0.0589], ["Si", 0.3332, 0.4997, 0.0587], ["Si", 0.5003, 0.8334, 0.059], ["Si", 0.5002, 0.3338, 0.0588], ["Si", 0.6673, 0.6665, 0.0587], ["Si", 0.8334, 0.0, 0.0593], ["Si", 0.6671, 0.1673, 0.0587], ["Si", 0.8336, 0.5003, 0.0584], ["Si", 0.001, 0.8334, 0.0586], ["Si", 0.9999, 0.334, 0.0584], ["C", 0.1667, 0.5, 0.0735], ["C", 0.3333, 0.8333, 0.0735], ["C", 0.1667, 1.0, 0.0735], ["C", 0.3333, 0.3333, 0.0735], ["C", 0.5, 0.6667, 0.0735], ["C", 0.5, 0.1667, 0.0735], ["C", 0.6667, 0.5, 0.0735], ["C", 0.8333, 0.8333, 0.0735], ["C", 0.6667, 1.0, 0.0735], ["C", 0.8333, 0.3333, 0.0735], ["C", 0.0, 0.6667, 0.0735], ["C", 0.0, 0.1667, 0.0735], ["Si", 0.1667, 0.5, 0.1178], ["Si", 0.3333, 0.8333, 0.1178], ["Si", 0.1667, 1.0, 0.1178], ["Si", 0.3333, 0.3333, 0.1178], ["Si", 0.5, 0.6667, 0.1178], ["Si", 0.5, 0.1667, 0.1178], ["Si", 0.6667, 0.5, 0.1178], ["Si", 0.8333, 0.8333, 0.1178], ["Si", 0.6667, 1.0, 0.1178], ["Si", 0.8333, 0.3333, 0.1178], ["Si", 0.0, 0.6667, 0.1178], ["Si", 0.0, 0.1667, 0.1178], ["C", 0.1667, 0.6667, 0.1326], ["C", 0.3333, 0.0, 0.1326], ["C", 0.1667, 0.1667, 0.1326], ["C", 0.3333, 0.5, 0.1326], ["C", 0.5, 0.8333, 0.1326], ["C", 0.5, 0.3333, 0.1326], ["C", 0.6667, 0.6667, 0.1326], ["C", 0.8333, 0.0, 0.1326], ["C", 0.6667, 0.1667, 0.1326], ["C", 0.8333, 0.5, 0.1326], ["C", 0.0, 0.8333, 0.1326], ["C", 0.0, 0.3333, 0.1326], ["Si", 0.1667, 0.6667, 0.1768], ["Si", 0.3333, 0.0, 0.1768], ["Si", 0.1667, 0.1667, 0.1768], ["Si", 0.3333, 0.5, 0.1768], ["Si", 0.5, 0.8333, 0.1768], ["Si", 0.5, 0.3333, 0.1768], ["Si", 0.6667, 0.6667, 0.1768], ["Si", 0.8333, 0.0, 0.1768], ["Si", 0.6667, 0.1667, 0.1768], ["Si", 0.8333, 0.5, 0.1768], ["Si", 0.0, 0.8333, 0.1768], ["Si", 0.0, 0.3333, 0.1768], ["C", 1.0, 0.5, 0.1914], ["C", 0.1667, 0.8333, 0.1914], ["C", 0.0, 0.0, 0.1914], ["C", 0.1667, 0.3333, 0.1914], ["C", 0.3333, 0.6667, 0.1914], ["C", 0.3333, 0.1667, 0.1914], ["C", 0.5, 0.5, 0.1914], ["C", 0.6667, 0.8333, 0.1914], ["C", 0.5, 1.0, 0.1914], ["C", 0.6667, 0.3333, 0.1914], ["C", 0.8333, 0.6667, 0.1914], ["C", 0.8333, 0.1667, 0.1914], ["Si", 1.0, 0.5, 0.2357], ["Si", 0.1667, 0.8333, 0.2357], ["Si", 0.0, 0.0, 0.2357], ["Si", 0.1667, 0.3333, 0.2357], ["Si", 0.3333, 0.6667, 0.2357], ["Si", 0.3333, 0.1667, 0.2357], ["Si", 0.5, 0.5, 0.2357], ["Si", 0.6667, 0.8333, 0.2357], ["Si", 0.5, 1.0, 0.2357], ["Si", 0.6667, 0.3333, 0.2357], ["Si", 0.8333, 0.6667, 0.2357], ["Si", 0.8333, 0.1667, 0.2357], ["C", 0.1667, 0.6667, 0.2505], ["C", 0.3333, 0.0, 0.2505], ["C", 0.1667, 0.1667, 0.2505], ["C", 0.3333, 0.5, 0.2505], ["C", 0.5, 0.8333, 0.2505], ["C", 0.5, 0.3333, 0.2505], ["C", 0.6667, 0.6667, 0.2505], ["C", 0.8333, 0.0, 0.2505], ["C", 0.6667, 0.1667, 0.2505], ["C", 0.8333, 0.5, 0.2505], ["C", 0.0, 0.8333, 0.2505], ["C", 0.0, 0.3333, 0.2505], ["H", 0.1667, 0.6667, 0.2755], ["H", 0.3333, 0.0, 0.2755], ["H", 0.1667, 0.1667, 0.2755], ["H", 0.3333, 0.5, 0.2755], ["H", 0.5, 0.8333, 0.2755], ["H", 0.5, 0.3333, 0.2755], ["H", 0.6667, 0.6667, 0.2755], ["H", 0.8333, 0.0, 0.2755], ["H", 0.6667, 0.1667, 0.2755], ["H", 0.8333, 0.5, 0.2755], ["H", 0.0, 0.8333, 0.2755], ["H", 0.0, 0.3333, 0.2755], ["Ti", 0.8609, 0.1555, 0.8856], ["O", 0.1855, 0.8348, 0.9607], ["Ti", 0.6689, 0.0063, 0.9361], ["O", 0.1518, 0.7701, 0.8187], ["O", 0.9695, 0.4953, 0.6796], ["O", 0.471, 0.4502, 0.7883], ["Ti", 0.9658, 0.4811, 0.8612], ["O", 0.6965, 0.3356, 0.7873], ["O", 0.8377, 0.9952, 0.9136], ["O", 0.4677, 0.9942, 0.7937], ["O", 0.2748, 0.7816, 0.7662], ["O", 0.3431, 0.6678, 0.6791], ["O", 0.2253, 0.0234, 0.8591], ["O", 0.9359, 0.8347, 0.8454], ["O", 0.6927, 0.1234, 0.9039], ["Ti", 0.8298, 0.4968, 0.7061], ["O", 0.1343, 0.1266, 0.9068], ["O", 0.9643, 0.0881, 0.8564], ["O", 0.7909, 0.3301, 0.7292], ["O", 0.324, 0.1651, 0.6786], ["Ti", 0.6477, 0.469, 0.7731], ["O", 0.4846, 0.1699, 0.7324], ["O", 0.6331, 0.0127, 0.7414], ["O", 0.9857, 0.9957, 0.9623], ["O", 0.5493, 0.1637, 0.848], ["Ti", 0.9761, 0.1937, 0.822], ["O", 0.1671, 0.9583, 0.7298], ["Ga", 0.5014, 0.3334, 0.9434], ["O", 0.9807, 0.8261, 0.9086], ["O", 0.6736, 0.8352, 0.9621], ["Ga", 0.4632, 0.4626, 0.8755], ["O", 0.2654, 0.1112, 0.7876], ["O", 0.6479, 0.8173, 0.6795], ["O", 0.1456, 0.5473, 0.8451], ["O", 0.8555, 0.6857, 0.9604], ["O", 0.1474, 0.8237, 0.6782], ["Ti", 0.4161, 0.1544, 0.8744], ["O", 0.5176, 0.0235, 0.6802], ["Ti", 0.7887, 0.0089, 0.7631], ["O", 0.7431, 0.6453, 0.7945], ["O", 0.8395, 0.153, 0.6813], ["O", 0.3788, 0.5278, 0.9029], ["O", 0.1932, 0.725, 0.9097], ["O", 0.3878, 0.6682, 0.8002], ["O", 0.133, 0.3024, 0.6804], ["O", 0.8875, 0.28, 0.85], ["O", 0.9631, 0.6611, 0.728], ["O", 0.6597, 0.3411, 0.9614], ["Ti", 0.4622, 0.8272, 0.7678], ["O", 0.1777, 0.1951, 0.7353], ["O", 0.0374, 0.4815, 0.7829], ["Ti", 0.5599, 0.6522, 0.8065], ["O", 0.1588, 0.308, 0.8119], ["O", 0.6764, 0.5021, 0.7335], ["Ti", 0.3054, 0.1421, 0.7195], ["O", 0.4923, 0.5113, 0.6802], ["Ti", 0.0586, 0.9781, 0.8771], ["Ti", 0.4833, 0.6546, 0.9318], ["O", 0.3525, 0.6715, 0.9615], ["Ga", 0.3183, 0.2848, 0.8091], ["O", 0.9505, 0.0486, 0.7926], ["Ga", 0.8776, 0.328, 0.7663], ["Ti", 0.3443, 0.8683, 0.9298], ["Ga", 0.6202, 0.1611, 0.8094], ["O", 0.8409, 0.6687, 0.6789], ["Ti", 0.0125, 0.8158, 0.7041], ["O", 0.8889, 0.5496, 0.8341], ["O", 0.4791, 0.7044, 0.7395], ["Ti", 0.1855, 0.6193, 0.8052], ["O", 0.8274, 0.1446, 0.9622], ["O", 0.9961, 0.2833, 0.9089], ["O", 0.4994, 0.3351, 0.9004], ["O", 0.6523, 0.8533, 0.7882], ["O", 0.9982, 0.9954, 0.6804], ["O", 0.6652, 0.689, 0.9139], ["Ti", 0.0204, 0.6598, 0.9306], ["O", 0.6705, 0.328, 0.68], ["Ti", 0.6218, 0.1513, 0.7118], ["Ti", 0.9956, 0.1601, 0.7055], ["O", 0.04, 0.8547, 0.7809], ["Ti", 0.0677, 0.0213, 0.7643], ["Ti", 0.0392, 0.1674, 0.9363], ["Ti", 0.4932, 0.6688, 0.6989], ["O", 0.7958, 0.1631, 0.7953], ["O", 0.389, 0.0268, 0.9066], ["O", 0.5535, 0.6127, 0.8456], ["O", 0.4986, 0.5012, 0.9609], ["O", 0.1575, 0.3122, 0.9622], ["O", 0.3443, 0.1814, 0.9618], ["Ga", 0.2637, 0.9284, 0.7919], ["O", 0.9003, 0.9563, 0.737], ["O", 0.5127, 0.9964, 0.9622], ["O", 0.3847, 0.3037, 0.8488], ["Ti", 0.8287, 0.8148, 0.9328], ["O", 0.504, 0.8374, 0.9166], ["Ti", 0.9394, 0.7279, 0.8162], ["O", 0.0078, 0.5316, 0.9609], ["O", 0.9258, 0.53, 0.8991], ["O", 0.9317, 0.2038, 0.7428]]}, "definitions": "The barrier for holes is the channel's valence edge less the insulator's, and that for electrons is the insulator's conduction edge less the channel's. By our own rule, the glass's valence edge passes over one filled level for every 20 anions, which in oxides usually puts it 0.2 to 0.7 eV under the highest, and with nitrogen can put it further. Its conduction edge passes over up to as many empty levels that are spread over fewer than ten atoms.", "run_times": ["r²SCAN and HSE06 on the channel's crystal (8 atoms): 8 s on 16 vCPUs (Intel Xeon).", "melt, quench and vibrations of the glass with PET-MAD, 6 runs (116 atoms): 2,723 to 2,980 s each on 4 vCPUs (AMD EPYC).", "r²SCAN relaxation of the glass in the DFT code, 6 runs (116 atoms): 163 to 1,344 s each on 16 vCPUs (AMD EPYC).", "levels of the glass in the DFT code, once with HSE06 and twice with dielectric-dependent PBE0, 6 runs (116 atoms): 419 to 991 s each on 16 vCPUs (AMD EPYC, Intel Xeon).", "melt and quench of the insulator on the channel with PET-MAD, 10 runs (267 atoms): 665 to 1,457 s each on 16 vCPUs (AMD EPYC, Intel Xeon).", "r²SCAN relaxation of the stack in the DFT code, 10 runs (363 atoms): 190 to 359 s each on 16 vCPUs (AMD EPYC, Intel Xeon)."]}